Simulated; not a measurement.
{"formula": "PbTiO3", "space_group": "R-3", "property": "refractive index and optical absorption", "method": {"name": "r²SCAN by independent particles, moved to HSE06's gap, without excitons, local fields, phonons or spin–orbit coupling", "program": "dft", "known_error": "In our tests on 54 crystals with direct gaps over 1.2 eV, it missed the refractive index measured below the gap by 3% on average, while Abbe numbers were about a quarter too high, and absorption near the edge was often only half the measured."}, "notes": ["Local fields would lower the index and the absorption most for light polarised perpendicular to its layers. In our tests on four layered semiconductors, that index less the one within the layers was 0.2 to 0.6 too high, so a large birefringence may be half the real one, and a small one many times too small or of the wrong sign. If p, d or f levels of Pb form a band edge, spin–orbit coupling mixes them, which can shrink the spread between polarisations.", "The onsets share the error of HSE06's gap. In our tests on 25 oxides of early transition metals to which it gave 2 to 4 eV, HSE06 missed the measured gap, mostly an edge of absorption, by 0.4 eV on average, and was usually too wide.", "The remaining notes are on the crystal's structure and ground state.", "The gap in r²SCAN is typically 20 to 30% too narrow, by our tests."], "caution": "Some of these results are doubtful; see the notes after them.", "values": {"refractive_index_at_long_wavelengths": 2.19, "electronic_permittivity": 4.8, "refractive_index_at_589_nm": 2.28, "refractive_index_at_589_nm_by_polarisation": {"across c": 2.31, "along c": 2.23}, "birefringence_at_long_wavelengths": 0.074, "birefringence_at_589_nm": 0.08, "abbe_number": 18, "onset_of_direct_absorption_at_1_per_μm_eV": 3.82, "onset_above_band_gap_eV": 0.67, "onset_of_direct_absorption_at_10_per_μm_eV": 4.44, "direct_absorption_at_589_nm_per_μm": 0, "efficiency_of_an_ideal_solar_cell_0.5_μm_thick_by_direct_absorption_percent": 0.2}, "measured": ["Measured on PbTiO3 (P4mm): electronic permittivity 7 (300 K).", "Measured on PbTiO3 (P4mm): electronic permittivity 6.25.", "Measured on PbTiO3 (P4mm): refractive index 2.668 (ceramic, at 633 nm).", "Measured on PbTiO3 (P4mm): refractive index 2.793 (at 488 nm, in the basal plane, 298 K).", "Measured on PbTiO3 (P4mm): refractive index 2.52 (along c, n_infinity, electronic long-wavelength limit).", "Measured on PbTiO3 (P4mm): refractive index 2.5623 (at 1152 nm, along c, 298 K).", "Measured on PbTiO3 (tetragonal, P4mm): refractive index 2.75 (at 589 nm).", "Measured on PbTiO3 (P4mm): refractive index 2.5637 (at 1152 nm, in the basal plane, 298 K).", "Measured on PbTiO3 (P4mm): refractive index 2.6594 (at 632.8 nm, along c, 298 K)."], "structure": {"cell": {"a": 5.164, "c": 21.246}, "sites": [["Pb", "6c", 0, 0, 0.1052], ["Ti", "6c", 0, 0, 0.3327], ["O", "18f", 0, 0.3693, 0.9495]], "relaxed_in": "r²SCAN", "starting_structure": "a calculated one from the Open Quantum Materials Database"}, "ground_state": {"method": "r²SCAN", "program": "dft", "energy_above_hull_meV_per_atom": 20, "magnetic_order": "none"}, "notes_on_the_results": {"notes": ["Every transition is moved up by 0.85 eV, which makes the least direct gap 3.78 eV, as in HSE06. The band gap in HSE06 is 3.16 eV, and without phonons nothing is absorbed between the two.", "The transition across r²SCAN's least direct gap, at Γ, is allowed: its Kane energy 2|p|²/m is 1.08 eV, as a mean over polarisations (1.6 across c and 0.00 along c). That is summed over the 2 transitions within about 0.03 eV of the lowest.", "Some polarisation reaches 1 per μm at 3.80 eV, and at 4.29 eV all of them do, a spread of 0.48 eV. By axis, it is first reached at 3.80 eV across c and 4.29 eV along c.", "Up to 11 eV, the mean ε₂, smoothed by 0.1 eV, has peaks of 8.4 at 5.3 eV, 5.6 at 7.6 eV and 5.9 at 8.6 eV.", "Sunlight (AM1.5G) offers 1.2 mA/cm² above the band gap of 3.16 eV, of which a film 500 nm thick on a mirror, with no reflection at its front, absorbs 0.1 by direct transitions. With only the radiative loss of a perfect absorber with that gap, a film's efficiency would be 0.2%. With so indirect a gap a real film also absorbs with a phonon's help, as silicon does, and could be far more efficient.", "Spin–orbit coupling, which is left out, narrows the least direct gap by 0.31 eV, and may move the onsets by as much. A solar cell's efficiency could be far from this one.", "The remaining notes are on the crystal's structure and ground state.", "The crystal's relaxation moved far from the starting structure.", "The crystal lies 20 meV per atom above another structure of this formula, a measured one (COD 2107521) in space group P4mm."]}, "run_times": {"this_property": ["HSE06 single point with band energies (10 atoms, 81 k-points, bands at 3 k-points): 16 s on 16 vCPUs (AMD EPYC).", "r²SCAN single point with independent-particle optics (10 atoms, 108 k-points, 88 bands, k·p interpolation between the k-points): 42 s on 4 vCPUs (AMD EPYC).", "r²SCAN single point with independent-particle optics (10 atoms, 108 k-points, 1 k-point for the optics, 28 empty bands): 9 s on 4 vCPUs (AMD EPYC).", "Together these used 7.7 vCPU-minutes."]}}